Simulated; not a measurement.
{"formula": "TlMn(SO4)2", "space_group": "P-1", "property": "effective masses", "method": {"name": "r²SCAN+U without spin–orbit coupling or phonons, as the bare bands' conductivity masses, averaged over each edge's carriers at 300 K", "program": "The DFT code and BoltzTraP2 26.3.1"}, "notes": ["A carrier's mass is the harmonic mean over directions.", "The distance to the next band is the least at one k-point, among the states within 0.1 eV of the edge.", "The moments are held in their order, which a real crystal may have lost at 300 K. Another order, even of nearly the same energy, can halve or double a heavy mass.", "Values are capped at 50 mₑ. A heavier mass is only rough, and the interpolation's noise can make it far too light.", "These masses can depend strongly on the U, and with the same U two codes differed by a quarter in one of our tests. Real carriers in such a crystal may hop as small polarons, which are left out.", "The remaining notes are on the crystal's structure and ground state.", "In our tests on oxides, the gap in r²SCAN with a U missed measured ones by 0.5 eV on average, and was about as often too wide as too narrow.", "r²SCAN+U can choose the wrong magnetic order, or give one to a crystal that really has none."], "caution": "Some of these results are doubtful; see the notes after them.", "values": {"electron_mass_mₑ": 16, "electron_masses_by_direction_mₑ": {"at 3° from a": 5.8, "at 9° from the normal to the ab plane": "over 50", "normal to the ac plane": "over 50"}, "electron_density_of_states_mass_mₑ": 12, "effective_density_of_conduction_states_at_300_K_per_cm3": 1.1e+21, "distance_to_the_next_conduction_band_of_its_spin_eV": 2.21, "hole_mass_mₑ": 6.2, "hole_masses_by_direction_mₑ": {"at 8° from [1−10]": 3.4, "at 7° from [110]": 7.7, "at 6° from the normal to the ab plane": 15}, "hole_density_of_states_mass_mₑ": 6.7, "effective_density_of_valence_states_at_300_K_per_cm3": 4.4e+20, "distance_to_the_next_valence_band_of_its_spin_eV": 0.14}, "structure": {"cell": {"a": 4.719, "b": 4.847, "c": 8.713, "alpha": 76.08, "beta": 74.44, "gamma": 61.67}, "sites": [["Tl", "1a", 0, 0, 0], ["Mn", "1h", 0.5, 0.5, 0.5], ["S", "2i", 0.2223, 0.245, 0.296], ["O", "2i", 0.1026, 0.5027, 0.639], ["O", "2i", 0.2291, 0.9319, 0.3471], ["O", "2i", 0.2835, 0.3174, 0.1215], ["O", "2i", 0.4819, 0.2565, 0.3599]], "relaxed_in": "r²SCAN+U (U = 1.7 eV on Mn)", "starting_structure": "a guess, made by putting other elements into another crystal's structure, and relaxing or resizing it with learned potentials"}, "ground_state": {"method": "r²SCAN+U", "program": "dft", "energy_above_hull_meV_per_atom": 0, "magnetic_order": "antiferromagnetic"}, "notes_on_the_results": {"notes": ["Electrons: 5.82 mₑ at 3° from a, 66 at 9° from the normal to the ab plane and 2900 normal to the ac plane, with a harmonic mean of 16.0. Their density-of-states mass, with all bands and valleys, is 12.2 mₑ. At the edge's own wavevector, the next band of its spin lies 2.26 eV higher. Among the states within 0.1 eV of the edge, that vertical distance falls to about 2.21 eV.", "The gap of these bands, 1.47 eV, is well under HSE06's, 2.77, but HSE06 can overstate the gaps of such compounds, so either may be the nearer.", "The magnetic cell is twice as large as the crystal's primitive cell. That folds the bands, so the next band can be the same one, brought from another wavevector."], "on_the_method": {"known_error": "We have no test on magnets or on bands as narrow as its electrons' and holes', whose masses depend strongly on the functional and the U, and whose real carriers often hop as small polarons."}}, "run_times": {"this_property": ["r²SCAN+U single point with band energies, 5 runs (24 atoms, 128 k-points, spin-polarised): from 43 s (bands at 32 k-points) to 2.4 min (bands at 320 k-points) on 16 vCPUs (Intel Xeon), summing to 7.6 min.", "BoltzTraP2, band interpolation and Boltzmann transport (24 atoms, 8 bands, 380 irreducible k-points): 6 s on 4 vCPUs (Intel Xeon).", "Together these used 2.0 vCPU-hours."]}}